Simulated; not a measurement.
{"formula": "MnUO4", "space_group": "Imma", "property": "refractive index and optical absorption", "method": {"name": "r²SCAN+U by independent particles, moved to HSE06's gap, without excitons, local fields, phonons or spin–orbit coupling", "program": "dft", "known_error": "We have no test on magnets, and in our tests on 54 other crystals with direct gaps over 1.2 eV, it missed the refractive index measured below the gap by 3% on average."}, "notes": ["The onsets share the error of HSE06's gap. In our tests on eight chalcogenides of divalent manganese, HSE06 missed the measured gap by 0.3 eV on average, and was about 1 eV too narrow in the one oxide.", "Coordinates of k are in the reciprocal axes of the conventional cell.", "The remaining notes are on the crystal's structure and ground state.", "In our tests on oxides of divalent Mn or Ni, the gap in r²SCAN with a U was mostly too narrow, by up to 1.8 eV.", "With spin–orbit coupling a gap in r²SCAN+U is usually too narrow, so it needn't be nearer the real one than the gap without.", "r²SCAN+U can choose the wrong magnetic order, or give one to a crystal that really has none."], "caution": "Some of these results are doubtful; see the notes after them.", "structure": {"cell": {"a": 6.649, "b": 7.007, "c": 6.726}, "sites": [["Mn", "4a", 0, 0, 0], ["U", "4e", 0, 0.25, 0.4823], ["O", "8h", 0, 0.0137, 0.6907], ["O", "8i", 0.2063, 0.25, 0.0188]], "relaxed_in": "r²SCAN+U (U = 1.7 eV on Mn and 1 eV on uranium)", "starting_structure": "a measured one from the Crystallography Open Database"}, "values": {"refractive_index_at_long_wavelengths": 2.34, "electronic_permittivity": 5.46, "refractive_index_at_589_nm": 2.71, "refractive_index_at_589_nm_by_polarisation": {"along a": 2.55, "along b": 2.73, "along c": 2.86}, "birefringence_at_long_wavelengths": 0.146, "birefringence_at_589_nm": 0.313, "abbe_number": null, "onset_of_direct_absorption_at_1_per_μm_eV": 2.15, "onset_above_band_gap_eV": 0.19, "onset_of_direct_absorption_at_10_per_μm_eV": 2.34, "direct_absorption_at_589_nm_per_μm": 0.079, "efficiency_of_an_ideal_solar_cell_0.5_μm_thick_by_direct_absorption_percent": 17.7}, "ground_state": {"method": "r²SCAN+U", "program": "dft", "energy_above_hull_meV_per_atom": 17, "magnetic_order": "ferromagnetic"}, "notes_on_the_results": {"notes": ["Every transition is moved up by 1.04 eV, which makes the least direct gap 2.01 eV, as in HSE06. The band gap in HSE06 is 1.95 eV, and without phonons nothing is absorbed between the two.", "The transition across r²SCAN+U's least direct gap, at the zone-boundary point k = (0.5, 0, 0.5), is forbidden or nearly so: its Kane energy 2|p|²/m is under 0.01 eV. No transition at that point up to 3.0 eV higher has a mean Kane energy of 1 eV.", "Some polarisation reaches 1 per μm at 2.13 eV, and at 2.43 eV all of them do, a spread of 0.30 eV. By axis, it is first reached at 2.43 eV along a, 2.26 eV along b and 2.13 eV along c.", "Up to 9 eV, the mean ε₂, smoothed, has 6 peaks, of which the lowest in energy and the most prominent are 2.6 at 2.5 eV, 3.5 at 3.6 eV, 4.8 at 5.6 eV and 4.0 at 6.3 eV.", "Light of 589 nm lies above the direct gap, so the index there is the real part of a complex one, which we haven't tested and which can change fast with the wavelength. The mean index doesn't rise from 656 nm to 486, where it is 2.55 and 2.53, so it has no Abbe number.", "Sunlight (AM1.5G) offers 15.6 mA/cm² above the band gap of 1.95 eV, of which a film 500 nm thick on a mirror, with no reflection at its front, absorbs 11.7 by direct transitions. With only the radiative loss of a perfect absorber with that gap, a film's efficiency would be 17.7%. That is as uncertain as the absorption near the edge.", "The shift exceeds the gap that it corrects, so the strength of the absorption near the edge is uncertain. Where that absorption is strong, the index is uncertain too, even at long wavelengths. In a magnet one shift for all transitions is crude, and those within an ion's own shell, which colour many such crystals, are missing. If p, d or f levels of uranium form a band edge, spin–orbit coupling mixes them, which can brighten a weak or forbidden transition, though not one that parity forbids, and can shrink the spread between polarisations. r²SCAN+U misplaces the f levels of uranium, so the transitions from or to them are unreliable.", "Spin–orbit coupling, which is left out, narrows the band gap by an estimated 0.16 eV, and may move the onsets by as much. The absorption at 589 nm could then be much stronger."]}, "run_times": {"this_property": ["HSE06 single point with band energies (12 atoms, 45 k-points, bands at 7 k-points, spin-polarised): 2.1 min on 16 vCPUs (AMD EPYC).", "r²SCAN+U single point with independent-particle optics, 2 runs (12 atoms, 256 k-points, spin-polarised): 64 s (1 k-point for the optics, 50 empty bands) and 13 min (69 empty bands) on 4 vCPUs (AMD EPYC).", "Together these used 91 vCPU-minutes."]}}